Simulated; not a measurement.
{"subject": "A step of wet etching: the Si–Ge bond of SiH₂(OH)–GeH₃, attacked in water by H₂O₂ with NH₃, as an oxidant, with 3 further water molecules", "context": "The cluster is a free molecule that stands for one site of SiGe, with no lattice to hold it. The etchant is met in the SC-1 clean. Clusters and etchants are crossed systematically, so this needn't be a workable etch, and one step's rate isn't a film's etch rate.", "cluster_smiles": "O[SiH2:1][GeH3:2]", "etchant_smiles": "[OH:3][OH:4].N", "numbered_atoms": "1 is the centre, 2 leaves it, and 3 or an atom like it attacks, and parts from 4. Protons on N, O, S and halogens are free to move, so the names are of the starting forms.", "total_charge": 0, "method": {"search": "A learned potential (OrbMol-v2), with a correction for the solvent that we fitted to DFT, searched at random for the complexes, intermediates and saddles, with protons passing directly or by way of the other molecules. It kept only paths on which the named etchant breaks the named bond, though a water may bind the centre too, and which leave the cluster's other bonds whole. So an attack by another of the molecules, on another bond or on a capping group may be faster. Most of that search ran on a quicker network that we taught to copy the potential, which then refined the lowest. All structures are closed shells, so no path by way of radicals, or of the solid's own electrons and holes, was searched.", "structures_and_vibrations": "B3LYP-D4 in PySCF, in a C-PCM continuum of water with SMD's radii (but at least 2 Å for metals), then converged the lowest candidates, followed each saddle downhill to both its ends by relaxations in short steps, and gave the vibrations, by differences of its forces. Its basis is def2-SVP on H to F, and def2-TZVP on heavier atoms without the main groups' f functions, with diffuse functions on N, chalcogens and halogens. Every structure, vibration and energy here is from DFT or beyond. ", "energies": "Final energies are single points by PySCF, in the def2-TZVPD basis with density fitting, in SMD's continuum of water at 25 °C, with SMD18's radii for Br and I and at least 2 Å for each metal. Elements past Kr have def2's scalar-relativistic core potentials, and there is no other relativity, no spin–orbit coupling and no counterpoise correction. The second continuum is C-PCM, with 1.2 times the van der Waals radii (1.32 Å for H, and at least 2.4 Å for metals) and no surface tensions. The values in a vacuum are on the same structures. There most ions with two or more negative charges don't bind their last electrons, which only the basis holds in. CCSD(T) is a composite estimate of its basis limit in a vacuum, with ωB97M-V's solvation energy added: Hartree–Fock in quadruple zeta, MP2's correlation extrapolated from triple and quadruple zeta (both by PySCF), and Psi4's DLPNO-CCSD(T) less its local MP2 in triple zeta, with its normal cut-offs, but for a tight one on pairs and looser ones on triples. The bases are jun-cc-pV(n+d)Z for H, B to F and Al to Cl, cc-pwCVnZ for the d block, and aug-cc-pwCVnZ less its highest diffuse shell for the heavier p block, with core potentials from Cu on. The d block's outer cores and the heavier p block's d shells are correlated, and other cores are frozen. On 14 small reactions of ours, the local approximation was 0.014 eV (0.6% of their mean size) from canonical CCSD(T) on average, and at most 0.04 eV (3%), and bound every complex a little too weakly.", "charges_and_bond_orders": "Charges, Wiberg's bond orders (both in intrinsic atomic orbitals) and frontier levels are ωB97M-V's in SMD. Atoms are numbered by their lines in that point's own structure, and angles are in degrees.", "free_energies": "A free energy adds to each method's energy the zero-point and thermal terms of a rigid rotor and harmonic oscillator, with Grimme's free-rotor entropy for soft modes, at 1 mol/L. Each state is the lowest arrangement that was found for it, with no symmetry number or entropy of conformers, so values are for one bond. Changes of conformer and of hydrogen bonds, the moves of protons away from an intermediate's centre or within the reactants' and products' complexes, and a metal's uptake of water are all taken to be fast.", "barriers_and_rates": "The barrier is the largest rise in free energy along the path, from the separate reactants, their complex, or any intermediate that is reached before that rise's top. B3LYP-D4, with estimated thermal terms, judges which minima off the path are so reached. But where such a minimum seemed deep enough to raise the barrier, and its way in lay within about 30 kJ/mol of that top, ωB97M-V at 25 °C settles it for all methods. Every method's barrier is along the path that is lowest by ωB97M-V, which needn't be its own lowest. Rates are Eyring's, with no tunnelling or recrossing. The continuum is that of pure water at 25 °C at every temperature, which is a rough stand-in for a hot or concentrated bath, and its own entropy is counted in the energy. Bringing molecules together costs a gas's entropy here, so a barrier from the separate reactants probably grows too fast with temperature, by roughly 15 kJ/mol in 100 K, and these rates give no reliable activation energy."}, "known_errors": "These calculations missed their check against measurements, in every method. On 31 measured rates of molecules in water, ωB97M-V's barriers are 13 kJ/mol (17%) off on average, which is over a hundredfold in rate. It orders 49 of 53 clearly different pairs of molecules' rates rightly, but its differences are about as far off as the measured ones are large. Against 19 etch rates of Si, Ge and their compounds, each taken as one site's barrier, it's 27 kJ/mol (30%) off, and orders only 16 of 21 clear pairs rightly, so it doesn't predict selectivities. Its 22 activation energies are 30 kJ/mol (51%) too low on average. No molecule tested an oxidation, fluoride's attack on Si, or any bond of Si or Ge but Si–O, and nothing tested HfO₂, ZrO₂, a low-k film or any III–V compound but AlN. For bonds of Ge, ωB97M-V rightly makes SiGe slower than Si in TMAH, but with a barrier 40 kJ/mol (46%) too high. That of Ge in H₂O₂ is 57 (83%) too high, which wrongly makes it slower than Si there, though it really etches far faster. In our oxidations by peroxides, ωB97M-V is on average 14 kJ/mol (about 12% of the barrier) above CCSD(T) at 100 highest saddles whose O–O is over 1.7 Å, by up to 49, but on average level with it at 292 shorter ones. So a barrier with a long O–O is probably too high, and its choice between two mechanisms with unlike O–O lengths is unreliable. The products' complex is the lowest oxidised form that was found, which may lie further steps beyond the last saddle. In our own tests, three new searches in place of the one, with an earlier and less thorough way of following them up, moved 102 barriers by 4 kJ/mol (6%) on average, 13 of them by over 10, and by at most 26. Converging and vibrating the structures again in a triple-zeta basis on every atom moved 21 smaller cases' barriers by 1.2 kJ/mol (1.4%) on average, and by at most 4. The forces leave out the grid's response. Adding it, on a finer grid, moved 34 structures' free energies by 0.3 kJ/mol on average (0.4% of a typical barrier), and by at most 3.", "separate_reactants": {"about": "The zero of every level is the cluster alone at 1 mol/L, and the etchant together with its waters at 1 mol/L, each in the continuum. That leaves out the coming together of NH₃ and H₂O₂ from a dilute bath, whose free energy is +3 kJ/mol by ωB97M-V at 1 mol/L, from three waters round each.", "cluster": {"centre": "Si2", "centre's_charge": 0.92, "centre's_neighbours": [{"atoms": "Si2–Ge3", "group": "GeH₃, which leaves", "length_ang": 2.392, "bond_order": 0.96, "charge": 0.18}, {"atoms": "Si2–O1", "group": "OH", "length_ang": 1.669, "bond_order": 0.75, "charge": -0.91, "hydrogen_bonds_accepted": 0, "angle_from_the_leaving_atom": 112}, {"atoms": "Si2–H5", "group": "H", "length_ang": 1.482, "bond_order": 0.93, "charge": -0.16, "angle_from_the_leaving_atom": 111}, {"atoms": "Si2–H6", "group": "H", "length_ang": 1.488, "bond_order": 0.9, "charge": -0.18, "angle_from_the_leaving_atom": 110}], "highest_filled_eV": -9.682, "lowest_empty_eV": 0.951}, "etchant_with_its_waters": {"molecules": "H₂O₂ + NH₃ + 3 H₂O", "highest_filled_eV": -10.094}}, "mechanism": "oxidation in several steps", "lowest_path_found": [{"point": "the reactants' complex", "molecules": "GeSiH₅O⁻ + H₂O₂ + NH₄⁺ + 3 H₂O", "free_energy_at_25_C_kJ_per_mol": {"ωB97M-V": 20.8, "PBE0-D3(BJ)": 11.3, "r²SCAN-D4": 8.4, "LC-ωPBE-D3(BJ)": 18.5, "ωB97M-V in C-PCM": 22.7}, "energy_without_thermal_terms_by_ωB97M-V_kJ_per_mol": -39.9, "centre": "Si2", "centre's_charge": 0.92, "centre's_neighbours": [{"atoms": "Si2–Ge3", "group": "GeH₃, which leaves", "length_ang": 2.403, "bond_order": 0.93, "charge": 0.14}, {"atoms": "Si2–O1", "group": "O", "length_ang": 1.618, "bond_order": 0.89, "charge": -1.03, "hydrogen_bonds_accepted": 3, "angle_from_the_leaving_atom": 111}, {"atoms": "Si2–H11", "group": "H", "length_ang": 1.496, "bond_order": 0.88, "charge": -0.2, "angle_from_the_leaving_atom": 107}, {"atoms": "Si2–H12", "group": "H", "length_ang": 1.496, "bond_order": 0.88, "charge": -0.2, "angle_from_the_leaving_atom": 107}], "imaginary_modes_counted_as_real_per_cm": ["6i"]}, {"point": "saddle 1", "what": "Between the two ends of its descents, Si2–O4 forms and H16 moves from O4 to N6.", "unstable_mode_per_cm": "776i", "that_mode_mostly_changes": ["O4–H16", "N6–H16"], "free_energy_at_25_C_kJ_per_mol": {"ωB97M-V": 34.9, "PBE0-D3(BJ)": 33.1, "r²SCAN-D4": 26.1, "LC-ωPBE-D3(BJ)": 34.8, "ωB97M-V in C-PCM": 41.4}, "energy_without_thermal_terms_by_ωB97M-V_kJ_per_mol": -13.7, "centre": "Si2", "centre's_charge": 0.9, "centre's_neighbours": [{"atoms": "Si2–Ge3", "group": "GeH₃, which leaves", "length_ang": 2.397, "bond_order": 0.94, "charge": 0.15}, {"atoms": "Si2–O1", "group": "OH", "length_ang": 1.707, "bond_order": 0.66, "charge": -0.94, "hydrogen_bonds_accepted": 0, "angle_from_the_leaving_atom": 104}, {"atoms": "Si2–O4", "group": "O(O)", "length_ang": 2.426, "bond_order": 0.17, "charge": -0.46, "hydrogen_bonds_accepted": 2, "angle_from_the_leaving_atom": 78}, {"atoms": "Si2–H11", "group": "H", "length_ang": 1.483, "bond_order": 0.9, "charge": -0.18, "angle_from_the_leaving_atom": 115}, {"atoms": "Si2–H12", "group": "H", "length_ang": 1.475, "bond_order": 0.92, "charge": -0.17, "angle_from_the_leaving_atom": 117}], "other_changing_bonds": [{"atoms": "O4–H16", "length_ang": 1.23, "bond_order": 0.41}, {"atoms": "N6–H16", "length_ang": 1.271, "bond_order": 0.46}]}, {"point": "intermediate 1", "what": "an adduct", "molecules": "GeSiH₇O₃⁻ + NH₄⁺ + 3 H₂O", "free_energy_at_25_C_kJ_per_mol": {"ωB97M-V": 21.4, "PBE0-D3(BJ)": 24.4, "r²SCAN-D4": 17.7, "LC-ωPBE-D3(BJ)": 23.2, "ωB97M-V in C-PCM": 27.0}, "energy_without_thermal_terms_by_ωB97M-V_kJ_per_mol": -39.0, "centre": "Si2", "centre's_charge": 0.91, "centre's_neighbours": [{"atoms": "Si2–Ge3", "group": "GeH₃, which leaves", "length_ang": 2.423, "bond_order": 0.89, "charge": 0.11}, {"atoms": "Si2–O1", "group": "OH", "length_ang": 1.798, "bond_order": 0.52, "charge": -0.92, "hydrogen_bonds_accepted": 1, "angle_from_the_leaving_atom": 92}, {"atoms": "Si2–O5", "group": "O(O)", "length_ang": 1.899, "bond_order": 0.42, "charge": -0.51, "hydrogen_bonds_accepted": 2, "angle_from_the_leaving_atom": 84}, {"atoms": "Si2–H11", "group": "H", "length_ang": 1.489, "bond_order": 0.9, "charge": -0.19, "angle_from_the_leaving_atom": 119}, {"atoms": "Si2–H12", "group": "H", "length_ang": 1.49, "bond_order": 0.89, "charge": -0.2, "angle_from_the_leaving_atom": 123}]}, {"point": "saddle 2", "what": "Between the two ends of its descents, Ge3–O4 forms, Si2–Ge3 breaks, O4–O5 breaks and H18 moves from N6 to O5.", "unstable_mode_per_cm": "303i", "that_mode_mostly_changes": ["O4–O5", "Ge3–O4"], "free_energy_at_25_C_kJ_per_mol": {"ωB97M-V": 45.6, "PBE0-D3(BJ)": 35.7, "r²SCAN-D4": 12.0, "LC-ωPBE-D3(BJ)": 65.4, "ωB97M-V in C-PCM": 45.0}, "energy_without_thermal_terms_by_ωB97M-V_kJ_per_mol": -19.3, "centre": "Si2", "centre's_charge": 1.07, "centre's_neighbours": [{"atoms": "Si2–Ge3", "group": "GeH₃, which leaves", "length_ang": 2.551, "bond_order": 0.66, "charge": 0.09}, {"atoms": "Si2–O1", "group": "OH", "length_ang": 1.765, "bond_order": 0.53, "charge": -0.88, "hydrogen_bonds_accepted": 2, "angle_from_the_leaving_atom": 165}, {"atoms": "Si2–O4", "group": "O(O)", "length_ang": 1.723, "bond_order": 0.64, "charge": -0.58, "hydrogen_bonds_accepted": 0, "angle_from_the_leaving_atom": 73}, {"atoms": "Si2–H11", "group": "H", "length_ang": 1.492, "bond_order": 0.86, "charge": -0.21, "angle_from_the_leaving_atom": 93}, {"atoms": "Si2–H12", "group": "H", "length_ang": 1.492, "bond_order": 0.84, "charge": -0.23, "angle_from_the_leaving_atom": 89}], "other_changing_bonds": [{"atoms": "Ge3–O4", "length_ang": 2.637, "bond_order": 0.13}, {"atoms": "O4–O5", "length_ang": 1.589, "bond_order": 0.85}]}, {"point": "the products' complex", "molecules": "GeSiH₅O₂⁻ + NH₄⁺ + 4 H₂O", "free_energy_at_25_C_kJ_per_mol": {"ωB97M-V": -437.6, "PBE0-D3(BJ)": -424.7, "r²SCAN-D4": -436.8, "LC-ωPBE-D3(BJ)": -433.6, "ωB97M-V in C-PCM": -430.5}, "energy_without_thermal_terms_by_ωB97M-V_kJ_per_mol": -504.3, "centre": "Si2", "centre's_charge": 1.35, "centre's_neighbours": [{"atoms": "Si2–Ge3", "group": "GeH₃(O), which leaves", "length_ang": 3.142, "bond_order": 0, "charge": 0.82}, {"atoms": "Si2–O1", "group": "O", "length_ang": 1.607, "bond_order": 0.89, "charge": -1.04, "hydrogen_bonds_accepted": 3}, {"atoms": "Si2–O5", "group": "O(Ge)", "length_ang": 1.656, "bond_order": 0.73, "charge": -1.0, "hydrogen_bonds_accepted": 0}, {"atoms": "Si2–H11", "group": "H", "length_ang": 1.495, "bond_order": 0.83, "charge": -0.25}, {"atoms": "Si2–H12", "group": "H", "length_ang": 1.491, "bond_order": 0.85, "charge": -0.23}]}], "barrier": {"at_25_C_kJ_per_mol": {"ωB97M-V": 45.6, "PBE0-D3(BJ)": 35.7, "r²SCAN-D4": 26.1, "LC-ωPBE-D3(BJ)": 65.4, "ωB97M-V in C-PCM": 45.0}, "range_over_the_methods_kJ_per_mol": 39.3, "that_range_as_percent_of_ωB97M-V's_barrier": 86, "by_ωB97M-V_it_runs": "from the separate reactants to saddle 2", "its_parts_by_ωB97M-V_kJ_per_mol": {"energy_in_a_vacuum": -6.5, "the_continuum": -12.7, "zero_point_energy": 8.8, "thermal_enthalpy": -1.9, "minus_T_times_entropy": 58.0}, "the_same_rise_by_the_structures'_B3LYP-D4_kJ_per_mol": 43.3}, "rates": [{"celsius": 25, "barrier_by_ωB97M-V_kJ_per_mol": 45.6, "log10_of_the_rate_per_second_with_1_mol_per_L_of_etchant_with_its_parts_together": {"ωB97M-V": 4.8, "PBE0-D3(BJ)": 6.5, "r²SCAN-D4": 8.2, "LC-ωPBE-D3(BJ)": 1.3, "ωB97M-V in C-PCM": 4.9}}, {"celsius": 80, "barrier_by_ωB97M-V_kJ_per_mol": 56.1, "log10_of_the_rate_per_second_with_1_mol_per_L_of_etchant_with_its_parts_together": {"ωB97M-V": 4.6, "PBE0-D3(BJ)": 6.0, "r²SCAN-D4": 7.6, "LC-ωPBE-D3(BJ)": 1.6, "ωB97M-V in C-PCM": 4.7}}], "net_reaction": {"about": "That bond's reaction with the neutral reagent, between separate molecules in the continuum with no explicit water, each at 1 mol/L but for water, which is pure. The path's own products may differ from these, as by taking up water. Against eight measured equilibria, ωB97M-V's net reactions are 28 kJ/mol (109%) too favourable for the four in which HF replaces a borate's OH, and 6 (47%) off on average for the rest.", "smiles": "OO + O[SiH2][GeH3] >> O + O[SiH2][O][GeH3]", "free_energy_at_25_C_kJ_per_mol": {"ωB97M-V": -461.5, "PBE0-D3(BJ)": -439.8, "r²SCAN-D4": -451.2, "LC-ωPBE-D3(BJ)": -454.2, "CCSD(T)": -468.3, "ωB97M-V in C-PCM": -458.6}, "energy_without_thermal_terms_by_ωB97M-V_kJ_per_mol": -477.4}, "starts_in_the_search": 9005, "series": ["Si–GeH₃, with H or OH on the centre, in which what changes is the number of OH groups on the centre", "MH₂(OH)–M′H₃, in which what changes is the elements M and M′", "SiH₂(OH)–GeH₃ with each etchant"], "structures_ang": {"the separate cluster": ["O 0.333 -1.542 1.382", "Si -0.451 -0.952 0.032", "Ge 0.114 1.328 -0.421", "H 1.301 -1.498 1.406", "H -1.893 -1.094 0.346", "H -0.136 -1.789 -1.157", "H 1.632 1.480 -0.653", "H -0.284 2.247 0.753", "H -0.616 1.819 -1.689"], "the reactants' complex": ["O -0.163 1.139 -0.037", "Si -1.050 2.377 0.507", "Ge -2.769 1.631 2.011", "O 2.847 -2.233 -0.724", "O 2.535 -1.704 0.582", "N -0.335 -1.337 0.933", "O -0.408 0.104 -2.435", "O 2.439 0.924 0.217", "O 0.429 -2.409 -1.877", "H 2.574 -0.710 0.436", "H -0.228 3.389 1.242", "H -1.725 3.125 -0.599", "H -2.182 0.871 3.226", "H -3.617 2.794 2.581", "H -3.756 0.655 1.326", "H 1.948 -2.309 -1.158", "H 0.641 -1.685 0.905", "H -0.694 -1.367 1.892", "H -0.919 -1.927 0.333", "H -0.331 -0.326 0.565", "H 0.199 0.578 -3.023", "H -0.319 0.557 -1.540", "H 1.448 1.067 0.096", "H 2.844 1.210 -0.615", "H 0.461 -2.918 -2.701", "H 0.129 -1.497 -2.141"], "saddle 1": ["O -2.277 -2.912 0.781", "Si -1.039 -1.833 0.319", "Ge -2.026 -0.518 -1.426", "O 0.735 -0.247 -0.157", "O 1.829 -0.403 0.785", "N 1.844 -0.993 -2.270", "O 0.065 3.182 2.163", "O 0.207 2.371 -0.423", "O 0.889 0.737 3.056", "H -2.606 -3.514 0.096", "H 0.073 -2.714 -0.114", "H -0.835 -1.161 1.617", "H -3.256 -1.241 -2.027", "H -2.529 0.846 -0.896", "H -1.066 -0.214 -2.597", "H 1.277 -0.605 -1.201", "H 1.463 0.017 1.610", "H 1.568 -0.406 -3.062", "H 2.864 -0.958 -2.193", "H 1.579 -1.957 -2.489", "H 0.113 2.965 1.195", "H 0.731 3.873 2.303", "H -0.669 2.397 -0.837", "H 0.409 1.397 -0.329", "H 0.086 0.250 3.297", "H 0.571 1.641 2.800"], "intermediate 1": ["O 0.051 -0.638 -2.405", "Si -0.730 -0.903 -0.807", "Ge -0.996 1.478 -0.444", "O -1.509 -2.454 1.370", "O -1.401 -1.057 0.962", "N 2.524 0.431 -1.869", "O -3.964 -0.183 1.350", "O 2.707 0.508 0.944", "O 0.533 0.008 2.552", "H -0.482 -0.158 -3.058", "H -1.890 -1.678 -1.329", "H 0.469 -1.669 -0.368", "H -1.690 1.954 0.856", "H -1.808 2.094 -1.615", "H 0.377 2.196 -0.486", "H -0.598 -2.670 1.643", "H -0.223 -0.350 2.019", "H 2.621 1.389 -2.221", "H 1.587 0.037 -2.165", "H 3.282 -0.141 -2.254", "H -3.925 0.775 1.215", "H -3.032 -0.483 1.209", "H 2.588 0.440 -0.822", "H 1.911 0.323 1.505", "H 3.397 -0.081 1.286", "H 0.200 0.835 2.932"], "saddle 2": ["O -1.644 -1.566 0.279", "Si -1.289 -0.631 -1.175", "Ge -0.788 1.217 -2.860", "O -1.653 0.862 -0.395", "O -2.218 0.812 1.089", "N 0.368 1.120 2.120", "O 2.709 -1.066 0.181", "O 2.042 1.587 -0.120", "O 0.595 -1.734 1.827", "H -2.106 -2.403 0.123", "H -2.269 -1.304 -2.076", "H 0.101 -1.142 -1.358", "H 0.422 2.147 -2.504", "H -1.895 2.225 -3.300", "H -0.331 0.555 -4.207", "H 0.584 0.123 2.304", "H -2.274 -0.169 1.186", "H -0.639 1.165 1.839", "H 0.540 1.686 2.955", "H 0.968 1.439 1.326", "H 2.623 -1.574 -0.640", "H 1.967 -1.382 0.751", "H 2.308 0.634 -0.125", "H 1.505 1.707 -0.922", "H 0.622 -2.518 2.394", "H -0.249 -1.792 1.309"], "the products' complex": ["O 0.020 -0.231 1.175", "Si -0.883 -1.002 2.258", "Ge -2.961 -1.781 0.034", "O 1.037 -1.573 -0.859", "O -1.997 -2.006 1.557", "N -0.829 1.529 -0.643", "O 1.848 2.488 -0.986", "O 2.224 0.217 -2.529", "O 2.027 1.443 1.585", "H 0.275 -1.997 -1.282", "H -1.628 -0.032 3.118", "H -0.077 -1.882 3.152", "H -2.037 -2.102 -1.152", "H -4.119 -2.780 0.155", "H -3.444 -0.321 -0.005", "H 0.649 -1.086 -0.068", "H 0.051 2.034 -0.884", "H -1.195 1.056 -1.475", "H -1.533 2.188 -0.298", "H -0.584 0.806 0.114", "H 2.021 2.162 -0.070", "H 2.075 1.721 -1.562", "H 3.138 -0.079 -2.656", "H 1.810 -0.465 -1.937", "H 2.824 0.923 1.768", "H 1.288 0.770 1.491"]}, "run_times": ["search by a learned potential (OrbMol-v2) plus a model of solvation (26 atoms): 1,168 s on 32 vCPUs (AMD EPYC).", "convergence of saddles, with the descents to their ends, by B3LYP-D4 in C-PCM water, in PySCF, 2 runs (26 atoms): 574 to 728 s each on 8 vCPUs (AMD EPYC).", "relaxation of the lowest candidates by B3LYP-D4 in C-PCM water, in PySCF, 3 runs (26 atoms): 408 to 480 s each on 8 vCPUs (AMD EPYC, Intel Xeon).", "vibrations by B3LYP-D4 in C-PCM water, in PySCF, 6 runs (17 to 26 atoms): 131 to 1,033 s each on 16 vCPUs (AMD EPYC, Intel Xeon).", "search by a learned potential (OrbMol-v2) plus a model of solvation, 4 runs (3 to 10 atoms): 10 to 257 s each on 4 vCPUs (AMD EPYC).", "relaxation of the lowest candidates by B3LYP-D4 in C-PCM water, in PySCF, 5 runs (3 to 17 atoms): 17 to 174 s each on 4 vCPUs (AMD EPYC).", "vibrations by B3LYP-D4 in C-PCM water, in PySCF, 4 runs (3 to 10 atoms): 7 to 149 s each on 4 vCPUs (AMD EPYC).", "search by a learned potential (OrbMol-v2) plus a model of solvation (17 atoms): 508 s on 16 vCPUs (AMD EPYC).", "def2-TZVPD single points in PySCF, in four functionals in SMD water, and in ωB97M-V also in C-PCM and a vacuum, 10 runs (3 to 26 atoms): 18 to 848 s each on 4 vCPUs (AMD EPYC, Intel Xeon)."]}